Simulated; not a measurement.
{"formula": "MgMnIn4Se8", "space_group": "R3m", "property": "phonon spectrum", "method": {"name": "harmonic phonons by finite displacements in r²SCAN+rVV10", "program": "The DFT code for the forces and phonopy 4.13 for the interpolation, with our own scripts for the force constants and sums", "known_error": "In our tests on crystals that r²SCAN makes magnetic metals, the highest optical frequency at Γ, without any longitudinal shift, was typically 4% from the measured one and at worst 19% (12 crystals), but it gave a stable ferromagnet (hcp Co) a large imaginary mode in two programs."}, "notes": ["The force constants are from frozen waves at 6 distinct wavevectors, on a superlattice that is at least 15 Å across.", "Its magnetic state has less symmetry than its space group, as has any distortion that comes with it, which can split modes, and where it makes two kinds of one named point, the softer is listed.", "The electrons are smeared by 0.15 eV, which weakens any anomaly that comes from the Fermi surface.", "The sums over the modes are given whether or not the crystal survives to each temperature, and leave out anharmonicity, thermal expansion, the electrons' part and the spins' part.", "The k-points can move a metal's low modes far: in our tests a denser mesh raised one by half in one metal, and made a large imaginary one real in another.", "An instability that the Fermi surface causes between the calculated wavevectors could be missed, as could a weak one to a uniform strain.", "The Debye temperature is that of a Debye spectrum with the same mean frequency, and can lie far from the usual one, which rests on the sound waves.", "The dispersion's lines are in the reciprocal axes of the conventional cell, and run from Γ up to the wave that doubles the primitive cell. A point with * is interpolated, which is least sure for the lowest branches, and can make a real mode imaginary. The moments make some equivalent directions unlike. Each line is only one of those, and its indices don't say which.", "Wavevectors q are in the reciprocal axes of the conventional cell.", "The remaining notes are on the crystal's structure and ground state.", "r²SCAN+rVV10 can give a metal moments that are too large, or that the real one lacks, and can choose the wrong order."], "caution": "Some of these results are doubtful; see the notes after them.", "structure": {"cell": {"a": 7.992, "c": 19.365}, "sites": [["Mg", "3a", 0, 0, 0], ["Mn", "3a", 0, 0, 0.3754], ["In", "3a", 0, 0, 0.7613], ["In", "9b", 0.1622, 0.8378, 0.2149], ["Se", "3a", 0, 0, 0.1343], ["Se", "3a", 0, 0, 0.6241], ["Se", "9b", 0.1516, 0.8484, 0.4642], ["Se", "9b", 0.1771, 0.8229, 0.9624]], "relaxed_in": "r²SCAN+rVV10", "starting_structure": "a calculated one from the Alexandria database"}, "values": {"has_imaginary_modes": false, "highest_frequency_cm-1": 298, "optical_frequencies_at_gamma_cm-1": [40, 42, 42, 60, 60, 65, 68, 68, 91, 91, 102, 105, 107, 107, 111, 111, 148, 151, 151, 156, 159, 159, 163, 163, 164, 170, 176, 176, 176, 193, 193, 194, 198, 198, 210, 224, 250, 283, 283], "frequencies_at_zone_boundary_cm-1": {"q = (0, 0, 3/2)": [32, 32, 38, 47, 47, 56, 56, 70, 70, 78, 88, 106, 109, 109, 113, 113, 119, 127, 131, 132, 150, 150, 150, 153, 153, 157, 159, 160, 168, 168, 168, 181, 187, 188, 194, 194, 209, 215, 227, 271, 279, 279], "q = (1/2, 0, 1/2)": [32, 32, 39, 41, 44, 60, 66, 70, 75, 79, 90, 105, 105, 109, 114, 115, 120, 126, 130, 132, 146, 146, 150, 153, 155, 160, 161, 163, 168, 169, 170, 177, 183, 184, 190, 194, 209, 224, 226, 249, 278, 297], "q = (0, 1/2, 1)": [40, 41, 52, 52, 54, 67, 70, 75, 79, 84, 88, 90, 100, 109, 109, 110, 120, 129, 135, 139, 144, 148, 150, 150, 153, 159, 164, 167, 169, 170, 178, 182, 183, 185, 189, 193, 200, 208, 227, 250, 276, 296]}, "dispersion_cm-1": {"(ζ, 0, 0)": {"ζ = 0": [0, 0, 0, 40, 42, 42, 61, 61, 65, 68, 68, 91, 91, 102, 105, 107, 107, 111, 111, 148, 151, 151, 156, 159, 159, 163, 163, 164, 170, 175, 175, 176, 193, 193, 194, 198, 199, 210, 224, 250, 283, 283], "ζ = 3/4*": [23, 43, 45, 47, 50, 58, 62, 71, 72, 78, 84, 96, 106, 110, 114, 119, 119, 123, 128, 129, 145, 148, 154, 155, 155, 157, 160, 165, 169, 171, 172, 181, 181, 187, 194, 196, 206, 218, 222, 258, 278, 289], "ζ = 3/2": [40, 41, 52, 53, 54, 68, 70, 75, 79, 85, 89, 90, 100, 109, 109, 110, 120, 129, 135, 139, 145, 148, 150, 150, 153, 159, 164, 167, 169, 170, 178, 182, 183, 186, 189, 193, 200, 208, 228, 250, 276, 298]}, "(ζ, ζ, 0)": {"ζ = 0": [0, 0, 0, 40, 42, 42, 61, 61, 65, 68, 68, 91, 91, 102, 105, 107, 107, 111, 111, 148, 151, 151, 156, 159, 159, 163, 163, 164, 170, 175, 175, 176, 193, 193, 194, 198, 199, 210, 224, 250, 283, 283], "ζ = 1/3*": [34, 46, 47, 53, 56, 60, 66, 71, 76, 82, 91, 95, 105, 111, 116, 119, 121, 126, 128, 129, 139, 146, 151, 153, 156, 160, 163, 165, 166, 170, 175, 176, 182, 186, 192, 198, 202, 215, 227, 249, 280, 295], "ζ = 1/2": [40, 41, 52, 52, 54, 67, 70, 75, 79, 84, 88, 90, 100, 109, 109, 110, 120, 129, 135, 139, 144, 148, 150, 150, 153, 159, 164, 167, 169, 170, 178, 182, 183, 185, 189, 193, 200, 208, 227, 250, 276, 296]}, "(0, 0, ζ)": {"ζ = 0": [0, 0, 0, 40, 42, 42, 61, 61, 65, 68, 68, 91, 91, 102, 105, 107, 107, 111, 111, 148, 151, 151, 156, 159, 159, 163, 163, 164, 170, 175, 175, 176, 193, 193, 194, 198, 199, 210, 224, 250, 283, 283], "ζ = 3/4*": [17, 17, 39, 47, 47, 52, 60, 60, 68, 68, 78, 100, 100, 105, 111, 111, 112, 120, 120, 140, 150, 150, 154, 156, 156, 162, 162, 162, 166, 173, 173, 185, 191, 191, 195, 195, 198, 214, 223, 261, 281, 281], "ζ = 3/2": [32, 32, 38, 47, 47, 56, 56, 70, 70, 78, 88, 106, 109, 109, 113, 113, 119, 127, 131, 132, 150, 150, 150, 153, 153, 157, 159, 160, 168, 168, 168, 181, 187, 188, 194, 194, 209, 215, 227, 271, 279, 279]}}, "density_of_states": {"bin_width_cm-1": 20, "percent_of_modes": [0, 3, 9, 11, 5, 11, 8, 13, 15, 10, 4, 3, 2, 2, 3]}, "mean_frequency_cm-1": 139, "mean_frequency_by_element_cm-1": {"Mg": 239, "Mn": 139, "In": 112, "Se": 140}, "debye_temperature_of_the_mean_frequency_K": 267, "widest_gap_cm-1": 21, "branch_groups": [{"branches": 39, "range_cm-1": [0, 228], "kinetic_energy_percent": {"Se": 60, "In": 31}}, {"branches": 3, "range_cm-1": [249, 298], "kinetic_energy_percent": {"Mg": 75, "Se": 24}}], "zero_point_energy_meV_per_atom": 25.9, "vibrational_free_energy_meV_per_atom": {"50 K": 25, "100 K": 19, "200 K": -4, "298 K": -39, "600 K": -190, "1000 K": -450}, "vibrational_entropy_J_per_K_mol_atoms": {"50 K": 5.7, "100 K": 15.2, "200 K": 29.4, "298 K": 38.8, "600 K": 55.8, "1000 K": 68.4}, "isochoric_heat_capacity_J_per_K_mol_atoms": {"50 K": 9.5, "100 K": 17.8, "200 K": 22.7, "298 K": 23.9, "600 K": 24.7, "1000 K": 24.8}, "isochoric_specific_heat_at_298_K_J_per_g_K": 0.285, "mean_on_site_force_constant_N_per_m": {"Mg": 88, "Mn": 72, "In": 108, "Se": 105}, "rms_displacement_along_one_axis_at_298_K_Å": {"Mg": 0.122, "Mn": 0.136, "In": 0.126, "Se": 0.114}, "rms_displacement_along_one_axis_at_0_K_Å": {"Mg": 0.06, "Mn": 0.054, "In": 0.043, "Se": 0.044}, "rms_displacement_by_axis_at_298_K_Å": {"Mg": {"c": 0.119, "perpendicular to c": 0.123}, "Mn": {"c": 0.111, "perpendicular to c": 0.147}, "In": {"c": 0.129, "perpendicular to c": 0.124}, "Se": {"c": 0.11, "perpendicular to c": 0.117}}}, "ground_state": {"method": "r²SCAN+rVV10", "program": "dft", "energy_above_hull_meV_per_atom": 15, "magnetic_order": "antiferromagnetic"}, "notes_on_the_results": {"notes": ["The zone's boundary is listed only where a wave doubles the cell. The softest mode there has 53% of its kinetic energy on In and 46% on Se, and moves the atoms mostly perpendicular to c.", "It's calculated as a metal, without LO–TO splitting, so if the real crystal has a gap, the top of each band of modes may be too low.", "The forces are those of its calculated antiferromagnetic order at 0 K.", "The remaining notes are on the crystal's structure and ground state.", "The ground state's bands, in r²SCAN+rVV10, touch or overlap only slightly, and that functional can close a real gap."]}, "run_times": {"this_property": ["r²SCAN+rVV10 single point, 210 runs (spin-polarised): from 62 s (28 atoms, 64 k-points) to 5.5 min (56 atoms, 32 k-points) on 16 vCPUs (AMD EPYC), summing to 11 h.", "phonopy, phonon spectrum and thermal properties from given force constants (14 atoms): 3 s on 4 vCPUs (Intel Xeon).", "phonopy, phonon density of states from given force constants (14 atoms): 2 s on 4 vCPUs (Intel Xeon).", "phonopy, phonon dispersion from given force constants (14 atoms): 2 s on 4 vCPUs (Intel Xeon).", "Together these used 182 vCPU-hours."]}}